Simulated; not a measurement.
{"formula": "C20H22N2O10S2Zn", "space_group": "C2/m", "property": "band gap", "method": {"name": "HSE06, without phonons or spin–orbit coupling, but for the values that name the coupling", "program": "dft", "known_error": "In our tests on 150 semiconductors to which it gave 1 to 4 eV, HSE06 missed the measured gap by 0.3 eV on average, and was up to about 1 eV too narrow in ionic ones."}, "notes": ["Coordinates of k are in the reciprocal axes of the conventional cell."], "values": {"band_gap_eV": 3.62, "gap_type": "indirect", "valence_top_at": "Γ", "conduction_bottom_at": "zone-boundary point k = (0.5, 0.5, 0)", "least_direct_gap_eV": 3.72, "least_direct_gap_at": "Γ", "band_gap_with_spin_orbit_eV": 3.62}, "structure": {"cell": {"a": 14.845, "b": 6.912, "c": 11.263, "beta": 109.03}, "sites": [["N", "4i", -0.0007, 0, 0.1851], ["H", "4i", 0.1476, 0, 0.8677], ["H", "4i", 0.1465, 0, 0.2585], ["H", "4i", 0.1535, 0, 0.6543], ["H", "4i", 0.1535, 0, 0.4778], ["H", "4i", 0.3026, 0, 0.4322], ["H", "4i", 0.3259, 0, 0.6594], ["H", "4i", 0.4871, 0, 0.8135], ["H", "8j", 0.1143, 0.313, 0.9909], ["H", "8j", 0.1666, 0.2093, 0.1161], ["Zn", "2a", 0, 0, 0], ["C", "4i", 0.0001, 0, 0.5656], ["C", "4i", 0.0821, 0, 0.7885], ["C", "4i", 0.0812, 0, 0.2815], ["C", "4i", 0.0846, 0, 0.6668], ["C", "4i", 0.0846, 0, 0.4053], ["C", "4i", 0.3737, 0, 0.4996], ["C", "4i", 0.3866, 0, 0.6258], ["C", "4i", 0.443, 0, 0.3253], ["C", "4i", 0.4528, 0, 0.4555], ["C", "4i", 0.4787, 0, 0.7143], ["O", "4i", 0.3453, 0, 0.0878], ["O", "8j", 0.1035, 0.2263, 0.0533], ["O", "8j", 0.2206, 0.3245, 0.7721], ["S", "4i", 0.3282, 0, 0.2091]], "relaxed_in": "r²SCAN+rVV10", "starting_structure": "a measured one from the Crystallography Open Database"}, "ground_state": {"method": "r²SCAN+rVV10", "program": "dft", "energy_above_hull_meV_per_atom": 187, "band_gap_eV": 2.92, "magnetic_order": "none"}, "notes_on_the_results": {"notes": ["Spin–orbit coupling doesn't change the gap in r²SCAN on this structure, and so is taken not to change HSE06's.", "The remaining notes are on the crystal's structure and ground state.", "Its volume ends 6% smaller and its cell's b ends 7% shorter than in the measured structure from which it began. The calculation leaves out thermal and zero-point expansion."]}, "run_times": {"this_property": ["HSE06 single point with band energies (57 atoms, 24 k-points, bands at 3 k-points): 36 s on 32 vCPUs (AMD EPYC).", "r²SCAN single point, 2 runs (57 atoms): 8 s (24 k-points) and 13 s (72 k-points) on 16 vCPUs (AMD EPYC).", "r²SCAN single point with band energies, 2 runs (57 atoms, 24 k-points): 13 s (bands at 20 k-points) and 20 s (bands at 61 k-points) on 16 vCPUs (AMD EPYC).", "r²SCAN+SOC single point with band energies (57 atoms, 24 k-points, with a search for the band edges over many further k-points): 32 s on 16 vCPUs (AMD EPYC).", "Together these used 42 vCPU-minutes.", "Of these, the runs added for a study of the band edges with spin–orbit coupling (methods run: r²SCAN, r²SCAN+SOC) used 23 vCPU-minutes.", "A calculation may also rest on runs that weren't added for it."]}}